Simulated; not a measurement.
{"formula": "Fe3Pt", "space_group": "Immm", "property": "magnetic ground state among collinear orders", "method": {"name": "r²SCAN", "program": "dft", "known_error": "On metals of V to Ni other than oxides and halides in our tests, it told rightly whether a magnet has a net moment or is an antiferromagnet in 82 of 96, made strong magnets' net moments 14% too large on average, and gave moments to 13 of 22 that have no magnetic order. Its competing phases and elements may have used any of our builds. Put on one zero, their energies agreed within 0.13 meV per atom in nine of ten, but about one magnetic run in fifty ended in another state."}, "notes": ["The moments are spins alone, and a site's is that within a sphere whose radius is about 0.4 of its atom's shortest bond.", "A label such as Fe1 counts that element's sites, in the structure's order.", "The values with spin–orbit coupling rest on a further run, with no atom moved and the spins started along c. All the others leave it out.", "Moments that are too large can reverse the polarisation's sign, as they do in iron.", "r²SCAN puts the magnetic metals Cr, Fe and Co too low in energy beside many of their compounds, so one that has been made can seem unstable, most of all where that element is among its competing phases.", "In our tests r²SCAN made most magnetic metals' net moments too large, a few by over half. A weak moment can be several times too large, and even a large one may not be real."], "caution": "Some of these results are doubtful; see the notes after them.", "values": {"magnetic_order": "ferromagnetic", "kind_of_order_is_decided_in_this_method": true, "net_moment_μB_per_formula_unit": 9.18, "magnetisation_T": 2.07, "site_moments_μB": {"Fe1": 3.01, "Fe2": 3.0, "Pt": 0.54}, "spin_polarisation_at_fermi_level_percent": -63, "with_spin_orbit": {"sizes_of_spin_moments_μB": {"Fe": 3.0, "Pt": 0.53}, "net_spin_moment_μB_per_formula_unit": 9.18}, "without_it_on_the_same_k_points": {"sizes_of_spin_moments_μB": {"Fe": 3.0, "Pt": 0.54}, "net_spin_moment_μB_per_formula_unit": 9.19}, "list_of_orders": [{"order": "parallel spins", "energy_meV_per_magnetic_atom": 0}, {"order": "spins opposed in none of the Fe1–Fe2 pairs at 2.49 Å, half of the Fe2–Fe2 pairs at 2.57 Å and half of the Fe1–Fe2 pairs at 3.04 Å", "energy_meV_per_magnetic_atom": 169}, {"order": "spins opposed in half of the Fe1–Fe2 pairs at 2.49 Å, none of the Fe2–Fe2 pairs at 2.57 Å and half of the Fe1–Fe2 pairs at 3.04 Å", "energy_meV_per_magnetic_atom": 205}, {"order": "spins opposed in all of the Fe1–Fe2 pairs at 2.49 Å, none of the Fe2–Fe2 pairs at 2.57 Å and all of the Fe1–Fe2 pairs at 3.04 Å", "energy_meV_per_magnetic_atom": 326}]}, "measured": ["Measured on Fe3Pt (Cu3Au type, Pm-3m): ordered moment 0.5 μB (for Pt, 4.2 K, atomically ordered).", "Measured on Fe3Pt (ordered fcc, Pm-3m): ordered moment 0.5 μB (for Pt).", "Measured on Fe3Pt (Cu3Au (L1_2) type, ordered, Pm-3m): saturation moment per atom 2.2 μB (extrapolated to 0 K, magnetization).", "Measured on Fe3Pt (Cu3Au type, Pm-3m): saturation moment per atom 2.24 μB (0 K, ordered state)."], "structure": {"cell": {"a": 2.898, "b": 4.236, "c": 8.413}, "sites": [["Fe", "2a", 0, 0, 0], ["Fe", "4j", 0.5, 0, 0.2412], ["Pt", "2c", 0.5, 0.5, 0]], "relaxed_in": "r²SCAN", "starting_structure": "a calculated one from the Alexandria database"}, "ground_state": {"method": "r²SCAN", "program": "dft", "energy_above_hull_meV_per_atom": 31}, "notes_on_the_results": {"notes": ["By their coarse meshes of k-points, the list's energies can be several meV off.", "The polarisation is averaged over about 0.1 eV, and is negative since it favours the minority spin.", "The crystal lies 31 meV per atom above another structure of this formula, one from Alexandria in space group Pm-3n.", "This is the lowest state found from 19 collinear starts. The list's distances and energies, per Fe, are from rougher runs with fewer k-points, on the structure relaxed from parallel spins. One opposed order ends in a cell of another shape, which differs from this one by a strain of up to 13%, and lies 125 meV per Fe above this state. That isn't a coupling of the spins. The list leaves out further states, from +284 up."]}}